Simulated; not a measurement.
{"formula": "MnRuRhGa", "space_group": "F-43m", "property": "optical response and colour of a metal", "method": {"name": "r²SCAN", "program": "dft", "known_error": "In our tests on 21 metals, its reflectance near 633 nm missed the measured one by 4 percentage points in the median, but by 19 to 28 in copper, TiN and AuAl₂, and in an earlier test by 38 in VN."}, "notes": ["The spectrum is that of independent particles, without local fields or spin–orbit coupling. The free electrons' damping isn't calculated, but taken as 0.1 eV. The transitions between bands are smeared by 0.1 eV, and their lifetimes, which would smooth peaks and dips, are left out.", "A reflectance is a flat surface's at normal incidence, and the colour is that of its mirror reflection in daylight. They and ε are means over polarisations. The film is free-standing and has that mean ε, and the sunlight is AM1.5G. The sphere is far smaller than the wavelength, and a value for a range is a mean over photon energy. The dip is the lowest clear local minimum from 390 to 750 nm, and its place is only rough.", "These are the figures of the magnetic order that is given, and can change much with that order. The plasma energy and colour can be far off if the moments are false. Its magnetic order, with its orbitals, has less symmetry than the structure, and so adds to any difference between polarisations. Domains, or warmth, would average that part out.", "The lowest plasmon is taken as the first energy at which ε₁ rises through zero with an ε₂ under 2, or under 5 if that zero is sharp. The strongest peak of energy loss can lie far higher. Over 8 eV ε₁ often grazes zero, so the plasmon can be many eV wide, and another zero could have counted. Its energy hasn't been tested against measurement.", "The remaining notes are on the crystal's structure and ground state.", "r²SCAN can give a metal moments that are too large, or that the real one lacks, and can choose the wrong order."], "caution": "The crystal's structure or ground state is in some doubt; see the notes after the results.", "structure": {"cell": {"a": 5.995}, "sites": [["Mn", "4a", 0, 0, 0], ["Ru", "4c", 0.25, 0.25, 0.25], ["Rh", "4d", 0.75, 0.75, 0.75], ["Ga", "4b", 0.5, 0.5, 0.5]], "relaxed_in": "r²SCAN", "starting_structure": "a calculated one from the Alexandria database"}, "values": {"unscreened_plasma_energy_of_free_electrons_eV": 3.52, "polarisation_of_plasmon_and_onset": "in the direction in which the crystal conducts best", "lowest_plasmon_eV": 17.09, "interband_onset_eV": null, "reflectance_percent": {"450 nm": 50, "550 nm": 52, "633 nm": 55, "650 nm": 55}, "permittivity_at_633_nm": {"ε1": 3.0, "ε2": 24}, "dip_in_reflectance": {"wavelength_nm": 440, "reflectance_percent": 50}, "interband_ε2": {"0.5 eV": 37, "0.75 eV": 32, "1 eV": 39, "1.25 eV": 31, "1.5 eV": 31, "2 eV": 23, "3 eV": 20, "5 eV": 7.9}, "colour_CIELAB": {"L*": 77, "a*": 1, "b*": 1, "C*": 2}, "sunlight_absorbed_by_an_opaque_piece_percent": 44, "daylight_through_a_10_nm_film_percent": 20, "width_of_hyperbolic_range_eV": null, "absorption_of_a_small_sphere_in_water_um2_per_um3": {"400 to 700 nm": 11, "700 to 1350 nm": 4.1}, "mean_interband_ε2_from_800_to_2500_nm": 33}, "ground_state": {"method": "r²SCAN", "program": "dft", "energy_above_hull_meV_per_atom": 11, "magnetic_order": "antiferromagnetic"}, "notes_on_the_results": {"notes": ["The free electrons' plasma energy is 3.52 eV (3.9 at 41° from a, 3.9 at 36° from b and 2.5 at 55° from b). The plasmon is given for light polarised in the direction in which the crystal conducts best. That polarisation's ε₁ first rises through zero at 0.73 eV, but with an ε₂ of 37 that is too damped to count as a plasmon. The lowest zero that is sharp, or has little loss, is the plasmon at 17.09 eV.", "Up to 8 eV, the mean ε₂ of the transitions between bands has a local peak of 40 at 1.0 eV. For light polarised in the direction in which the crystal conducts best, the ε₂ of the transitions between bands is already over 1 at 0.3 eV, the lowest energy that is looked at, so no onset is given. A clear window, in which it stays under 1 just above the plasmon, is looked for only where the plasmon lies under 5 eV.", "At 633 nm, depending on the polarisation, the reflectance runs from 54 to 57%, a contrast of 3 points.", "The absorption of a small sphere of it in water has no strong, clear peak between 0.5 and 5 eV, but rises to 68 μm² per μm³ by 5 eV. The sphere's plasmon needs ε₁ near −3.5 and a small ε₂.", "From 0.38 eV to 0.72 eV, ε₁ is negative for one polarisation and positive for another, and that is the widest of several such stretches. But to count as hyperbolic it has to be larger in size than ε₂ in both, and no such range is 0.05 eV wide. Within that stretch it comes nearest at 0.52 eV, where ε is −44 + 53i at 35° from c and 24 + 18i at 55° from b.", "The order of its spins splits polarisations that the structure makes alike, so its contrast between polarisations and any hyperbolic range may owe something to that order, and aren't given as values.", "The remaining notes are on the crystal's structure and ground state.", "In its magnetic order, a distortion shifts atoms by up to 0.01 Å, which is averaged out in the structure that is given."]}, "run_times": {"this_property": ["r²SCAN single point with independent-particle optics (8 atoms, 864 k-points, 128 bands, k·p interpolation between the k-points, spin-polarised): 3.9 min on 4 vCPUs (AMD EPYC)."]}}